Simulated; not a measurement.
{"formula": "CaRuF6", "space_group": "R-3", "property": "band gap and magnetic moments under pressure", "method": {"name": "r²SCAN, from cells of slightly less and more volume with the shape and atoms relaxed, at 0 K", "program": "dft", "known_error": "In our tests of r²SCAN on nine mostly stiff crystals without moments, the gap's dE/d ln V was on average 1.0 eV from the measured one and its dE/dP 7 meV per GPa, though a soft crystal's error per GPa can be many times that, and those tests say nothing of a magnet's slopes."}, "notes": ["The remaining notes are on the crystal's structure and ground state.", "r²SCAN can choose the wrong magnetic order, or give one to a crystal that really has none."], "caution": "Some of these results are doubtful; see the notes after them.", "values": {"gap_slope_with_pressure_meV_per_GPa": 0.0, "gap_slope_with_log_volume_eV": 0.0, "least_direct_gap_slope_with_log_volume_eV": 0.09, "log_moment_slope_with_log_volume": 0.01, "hydrostatic_bulk_modulus_GPa": 10.1}, "structure": {"cell": {"a": 5.289, "c": 14.831}, "sites": [["Ca", "3a", 0, 0, 0], ["Ru", "3b", 0, 0, 0.5], ["F", "18f", 0.0332, 0.3813, 0.2434]], "relaxed_in": "r²SCAN", "starting_structure": "a calculated one, made by putting other elements into a structure from the Materials Project or the Crystallography Open Database and relaxing it with the learned potential PET-OMat"}, "ground_state": {"method": "r²SCAN", "program": "dft", "energy_above_hull_meV_per_atom": 0, "band_gap_eV": 0.62, "magnetic_order": "ferromagnetic", "kind_of_order_is_decided_in_this_method": false}, "notes_on_the_results": {"notes": ["With 2% less and more volume (steps of 0.02 in ln V), and the shape and atoms relaxed, in the same magnetic order, the pressure changes by +0.23 and −0.18 GPa, which is a bulk modulus of 10.1 GPa. Each 1% of volume changes a by 0.57% and c by −0.13%.", "The r²SCAN gap changes by −2 meV when squeezed and by −2 meV when stretched, so dE/d ln V is 0.00 eV and dE/dP is 0.0 meV per GPa. The two sides differ, so that slope is rough.", "The least direct gap changes by −4 meV when squeezed and by −1 meV when stretched, so its dE/d ln V is 0.09 eV and its dE/dP is −8.9 meV per GPa. The two sides differ, so that slope is rough.", "The integral of the spin density's size, which is 0.26 μB per atom, changes by −0.01% when squeezed and by +0.01% when stretched, so d ln m/d ln V is 0.01. The net moment doesn't change.", "A slope of under 1 eV in the volume is within the method's error, so even its sign is unsure.", "The remaining notes are on the crystal's structure and ground state.", "The magnetic order is undecided, since the lowest states are too close to rank with confidence.", "A distortion to a lower symmetry strains the crystal by up to 0.8% and shifts atoms by up to 0.03 Å, which is averaged out in the structure that is given.", "Without a U, the gap in r²SCAN of a compound with moments on an open d shell can be several times too narrow.", "The ground state leaves out spin–orbit coupling, which is strong on Ru, and can change or remove the moments, and with them the order and any gap."]}, "run_times": {"this_property": ["r²SCAN relaxation in a fixed cell, 11 runs (8 atoms, 7×7×7 k-mesh, spin-polarised): from 18 s (1 step) to 80 s (7 steps) on 16 vCPUs (AMD EPYC), summing to 7.2 min.", "r²SCAN single point with band energies, 3 runs (8 atoms, 7×7×7 k-mesh, spin-polarised): from 18 s (bands at 133 k-points) to 22 s (bands at 127 k-points) on 16 vCPUs (AMD EPYC), summing to 60 s.", "Together these used 2.2 vCPU-hours."]}}